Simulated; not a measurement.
{"material": "amorphous La₂Sr₂O₅ on monolayer MoS₂", "family": "amorphous insulators on monolayer channels", "design": {"channel": "MoS2", "host": "La", "guest": "Sr", "share": 0.5, "nitrogen": 0}, "what": "one periodic stack of amorphous La₂Sr₂O₅ and monolayer MoS₂, with two interfaces", "formula": "La24Mo12Sr24H8O64S24", "method": "A stack is periodic, with one perfect trigonal prismatic sheet of 12 formula units between the two faces of a film of the insulator. The film was melted and quenched alone by the learned potential PET-MAD, with every mass set to 25 u, and four hydrogens on each face, which extra anions balance (two H₂O in an oxide). Restraints kept it within 21 Å, the anions apart, and each hydrogen on an anion near its face. That potential, with D3's dispersion, laid the sheet on the film and set the stack's height. Then r²SCAN+rVV10 relaxed its atoms for up to about eight steps at Γ, and r²SCAN at one other k-point lined up the sheet and the film's middle by the potentials at their atoms. The insulator's edges are medians over 6 cells of the glass alone, which PET-MAD quenched and r²SCAN relaxed. They are from PBE0 with 1/ε∞ of exact exchange, in one snapshot of PET-MAD's zero-point and 300 K vibrations. The sheet is cut from the 2H crystal, as r²SCAN+rVV10 relaxes that. Its edges are the free sheet's in HSE06, each moved as spin–orbit coupling moves r²SCAN's. The code is our DFT code, but for the crystal, the spin–orbit shifts and the glass's ε∞, which are VASP's.", "check_against_measurements": {"summary": "This method failed its check, against 20 barriers for holes by photoemission on MoS₂ and WS₂ of one or more layers. A change of insulator was 1.31 eV off (root mean square), where 0.5 was allowed and predicting no change gives 1.28. The values were 1.0 eV off, and the worst, one each of TiO₂ and ZnO, 2.5 eV. Three changes of channel on silica were 0.95 eV off, against 0.57. Six conduction edges by internal photoemission were from 0.4 eV too low to 1.4 eV too high. These figures are from before hydrogen was tethered to the anions in the melt. The channel's gap, which the barrier for electrons subtracts, is unchecked, as are the density, the permittivity and the bonds.", "properties": {}}, "caveats": ["The barriers rest on the dipoles of the film's faces, which the potential and the assumed amount of hydrogen set, and the standard errors leave that out. The potential feels no long-range field, and nothing keeps a film unpolarised. So a stack's barriers are for the film's middle, between faces whose own can differ by 2 eV. An insulator that is grown on a sheet may meet it quite differently, and its screening of the sheet's gap isn't included.", "A stack has a gap if r²SCAN gives it over 0.3 eV at its one k-point. The others are averaged in, and the mean is unsound if they are the majority.", "By our own rule, a cell is partly crystallised if its cations' strongest Bragg peak is over half a perfect crystal's. Glassy ones have 0.15 to 0.4 of it, and some lie between.", "The hybrid's gaps of these glasses can miss those of real films by about 2 eV either way. Silica's is 9.9 eV against a measured 8.9 (Afanas'ev and Stesmans, 2000).", "The quick quench leaves defects in some films, such as molecules of water, or silicon with under four anions."], "this_stack": {"electron_barrier_ev": null, "hole_barrier_ev": null, "r2scan_gap_at_one_k_point_ev": 0.076}, "mean_of_all_stacks": {"electron_barrier_ev": null, "hole_barrier_ev": null, "percent_with_a_gap": 12.5}, "partly_crystallised": false, "strongest_bragg_peak_of_the_cations": 0.353, "closest_pair_across_without_hydrogen": {"atoms": "S–O", "angstrom": 2.83}, "hydrogens_on_no_anion": 0, "oxygens_with_two_or_more_hydrogens": 0, "quench_ps": 15.0, "structure_from_learned_potential": {"lattice_angstrom": [[11.0, 0.0, 0.0], [-5.5, 9.526, 0.0], [0.0, 0.0, 26.566]], "sites_fractional": [["Mo", 0.1785, 0.6654, 0.0536], ["S", 0.8459, 0.3333, 0.9968], ["S", 0.8441, 0.3313, 0.1137], ["Mo", 0.3453, 0.0002, 0.0532], ["S", 0.0106, 0.6659, 0.9964], ["S", 0.0142, 0.6642, 0.1138], ["Mo", 0.1802, 0.1646, 0.0571], ["S", 0.8451, 0.8308, 0.0002], ["S", 0.8434, 0.8318, 0.1141], ["Mo", 0.344, 0.4978, 0.0546], ["S", 0.015, 0.1628, 0.9999], ["S", 0.0124, 0.1667, 0.1155], ["Mo", 0.5133, 0.8335, 0.0535], ["S", 0.177, 0.4968, 0.9954], ["S", 0.1787, 0.501, 0.113], ["Mo", 0.5116, 0.3325, 0.0548], ["S", 0.1763, 0.9993, 0.997], ["S", 0.1819, 0.9982, 0.1146], ["Mo", 0.6762, 0.6631, 0.056], ["S", 0.3425, 0.3294, 0.9968], ["S", 0.3466, 0.3341, 0.1142], ["Mo", 0.8447, 0.9999, 0.057], ["S", 0.5124, 0.6643, 0.9957], ["S", 0.5092, 0.6662, 0.1133], ["Mo", 0.6797, 0.1662, 0.0543], ["S", 0.346, 0.8333, 0.9945], ["S", 0.3469, 0.8346, 0.1102], ["Mo", 0.8458, 0.4985, 0.0555], ["S", 0.5132, 0.1673, 0.9953], ["S", 0.5129, 0.1655, 0.1118], ["Mo", 0.0138, 0.8317, 0.0565], ["S", 0.6791, 0.4995, 0.9969], ["S", 0.6787, 0.4983, 0.1142], ["Mo", 0.0114, 0.3318, 0.0556], ["S", 0.6822, 0.0005, 0.996], ["S", 0.6754, 0.9992, 0.1136], ["Sr", 0.3368, 0.5746, 0.3713], ["O", 0.02, 0.5059, 0.648], ["O", 0.9183, 0.574, 0.5482], ["Sr", 0.3734, 0.5314, 0.4967], ["O", 0.8787, 0.6029, 0.4269], ["O", 0.156, 0.552, 0.2989], ["La", 0.3582, 0.2244, 0.4375], ["La", 0.531, 0.0999, 0.7051], ["O", 0.5321, 0.6511, 0.4291], ["O", 0.872, 0.1682, 0.4624], ["La", 0.5675, 0.6328, 0.8614], ["O", 0.9442, 0.2086, 0.9001], ["O", 0.1987, 0.7869, 0.3969], ["O", 0.5702, 0.0568, 0.2796], ["O", 0.682, 0.2897, 0.5275], ["La", 0.828, 0.7642, 0.5894], ["Sr", 0.1993, 0.307, 0.8687], ["O", 0.7058, 0.338, 0.7108], ["O", 0.0285, 0.3074, 0.8033], ["O", 0.4789, 0.855, 0.738], ["La", 0.4744, 0.4097, 0.6042], ["O", 0.2401, 0.3888, 0.2289], ["O", 0.9651, 0.2716, 0.577], ["O", 0.5733, 0.9775, 0.4001], ["Sr", 0.4018, 0.0067, 0.2133], ["O", 0.848, 0.2922, 0.3573], ["O", 0.044, 0.1525, 0.308], ["O", 0.8643, 0.8372, 0.5081], ["La", 0.8551, 0.0846, 0.6402], ["O", 0.813, 0.707, 0.8854], ["O", 0.2296, 0.579, 0.5531], ["O", 0.2021, 0.9136, 0.2768], ["Sr", 0.9884, 0.7961, 0.8162], ["La", 0.3922, 0.6455, 0.2472], ["Sr", 0.7166, 0.5268, 0.4975], ["La", 0.3655, 0.8432, 0.4641], ["Sr", 0.7073, 0.8868, 0.4617], ["Sr", 0.0407, 0.8401, 0.4556], ["O", 0.9263, 0.7819, 0.2206], ["O", 0.8695, 0.4466, 0.2412], ["O", 0.2064, 0.7978, 0.8246], ["O", 0.9341, 0.5728, 0.7743], ["Sr", 0.9995, 0.3226, 0.2617], ["O", 0.286, 0.2888, 0.7818], ["O", 0.6052, 0.6006, 0.7788], ["O", 0.4145, 0.171, 0.348], ["O", 0.1116, 0.0848, 0.4365], ["Sr", 0.7026, 0.5736, 0.2404], ["La", 0.681, 0.6033, 0.3762], ["La", 0.0641, 0.667, 0.2414], ["O", 0.6625, 0.1208, 0.6269], ["O", 0.8412, 0.409, 0.8623], ["O", 0.1275, 0.473, 0.4267], ["O", 0.6012, 0.38, 0.4227], ["Sr", 0.7836, 0.1625, 0.8284], ["Sr", 0.9413, 0.3738, 0.7262], ["O", 0.4272, 0.1847, 0.6249], ["O", 0.5316, 0.8917, 0.5248], ["O", 0.0214, 0.7845, 0.6474], ["La", 0.1333, 0.7225, 0.5867], ["Sr", 0.4903, 0.7598, 0.6054], ["O", 0.3137, 0.3044, 0.5249], ["La", 0.685, 0.843, 0.7399], ["O", 0.5718, 0.6095, 0.5534], ["O", 0.5568, 0.1336, 0.8039], ["Sr", 0.0418, 0.1218, 0.5216], ["Sr", 0.4476, 0.8743, 0.8257], ["La", 0.1604, 0.4223, 0.6223], ["O", 0.2776, 0.3361, 0.379], ["Sr", 0.6684, 0.2952, 0.3002], ["La", 0.3152, 0.2758, 0.3003], ["O", 0.2258, 0.875, 0.519], ["O", 0.9846, 0.0061, 0.6], ["O", 0.1872, 0.5561, 0.7474], ["O", 0.4732, 0.3653, 0.8702], ["La", 0.48, 0.0658, 0.564], ["Sr", 0.6717, 0.4011, 0.7992], ["O", 0.2955, 0.0259, 0.7299], ["O", 0.4516, 0.7776, 0.3181], ["Sr", 0.8332, 0.6291, 0.7029], ["Sr", 0.2233, 0.7754, 0.715], ["La", 0.6752, 0.948, 0.3251], ["Sr", 0.1802, 0.0392, 0.6542], ["Sr", 0.8851, 0.9647, 0.9004], ["O", 0.7053, 0.5212, 0.6252], ["Sr", 0.9885, 0.42, 0.5032], ["La", 0.7913, 0.3731, 0.608], ["O", 0.6634, 0.7919, 0.2467], ["La", 0.3533, 0.497, 0.7473], ["Sr", 0.9791, 0.9013, 0.3047], ["Sr", 0.3245, 0.1036, 0.8149], ["O", 0.7103, 0.8372, 0.6507], ["O", 0.2932, 0.7527, 0.2122], ["O", 0.3906, 0.5215, 0.6578], ["O", 0.7961, 0.8583, 0.3699], ["O", 0.08, 0.0482, 0.8447], ["O", 0.3474, 0.8723, 0.6293], ["O", 0.087, 0.2359, 0.6809], ["La", 0.03, 0.2219, 0.3936], ["La", 0.6784, 0.2051, 0.4375], ["La", 0.0021, 0.5537, 0.3709], ["O", 0.446, 0.0794, 0.4655], ["O", 0.6763, 0.8787, 0.8435], ["O", 0.3427, 0.5761, 0.8428], ["La", 0.0459, 0.1259, 0.761], ["O", 0.9133, 0.8778, 0.7459], ["La", 0.0984, 0.5522, 0.8279], ["O", 0.5077, 0.5145, 0.3045], ["O", 0.4892, 0.2781, 0.2331], ["O", 0.8588, 0.6306, 0.316], ["La", 0.3605, 0.9417, 0.3377], ["O", 0.8095, 0.0918, 0.7353], ["H", 0.4782, 0.3016, 0.1991], ["H", 0.7163, 0.8441, 0.2177], ["H", 0.9485, 0.8374, 0.1905], ["H", 0.2462, 0.3569, 0.1957], ["H", 0.8305, 0.6519, 0.9094], ["H", 0.9253, 0.2443, 0.9302], ["H", 0.5018, 0.3431, 0.9016], ["H", 0.8248, 0.3846, 0.8974]]}, "structure_after_r2scan": {"lattice_angstrom": [[11.0, 0.0, 0.0], [-5.5, 9.526, 0.0], [0.0, 0.0, 26.566]], "sites_fractional": [["Mo", 0.2372, 0.6834, 0.0553], ["S", 0.9043, 0.3512, 0.9979], ["S", 0.9036, 0.3487, 0.1152], ["Mo", 0.4046, 0.0157, 0.055], ["S", 0.069, 0.6815, 0.997], ["S", 0.0713, 0.6822, 0.1148], ["Mo", 0.2367, 0.1825, 0.0565], ["S", 0.9046, 0.8478, 0.9984], ["S", 0.9032, 0.8498, 0.1134], ["Mo", 0.4027, 0.5163, 0.0553], ["S", 0.0728, 0.1836, 0.9972], ["S", 0.0692, 0.1825, 0.1148], ["Mo", 0.57, 0.8494, 0.055], ["S", 0.2358, 0.5155, 0.9965], ["S", 0.2371, 0.5181, 0.1144], ["Mo", 0.5704, 0.3497, 0.0562], ["S", 0.2369, 0.0162, 0.9971], ["S", 0.2375, 0.0154, 0.1145], ["Mo", 0.7355, 0.6806, 0.0557], ["S", 0.4026, 0.3484, 0.9976], ["S", 0.4033, 0.3508, 0.1143], ["Mo", 0.9043, 0.0175, 0.0554], ["S", 0.5701, 0.682, 0.9963], ["S", 0.5691, 0.6821, 0.1141], ["Mo", 0.7381, 0.1833, 0.0556], ["S", 0.4036, 0.8493, 0.996], ["S", 0.4046, 0.8491, 0.1135], ["Mo", 0.9033, 0.5158, 0.0568], ["S", 0.5712, 0.184, 0.9968], ["S", 0.5713, 0.1825, 0.1144], ["Mo", 0.0715, 0.8484, 0.056], ["S", 0.7369, 0.5145, 0.9975], ["S", 0.7364, 0.5158, 0.1156], ["Mo", 0.07, 0.3493, 0.0558], ["S", 0.7363, 0.0164, 0.997], ["S", 0.7369, 0.0156, 0.1143], ["Sr", 0.3203, 0.5678, 0.3697], ["O", 0.0118, 0.5004, 0.6475], ["O", 0.9082, 0.576, 0.5482], ["Sr", 0.3616, 0.5315, 0.4965], ["O", 0.8532, 0.5879, 0.4273], ["O", 0.1334, 0.5452, 0.2939], ["La", 0.332, 0.2183, 0.4442], ["La", 0.5179, 0.0922, 0.7025], ["O", 0.5117, 0.6539, 0.427], ["O", 0.8498, 0.1688, 0.4596], ["La", 0.541, 0.6151, 0.859], ["O", 0.9197, 0.186, 0.9083], ["O", 0.1711, 0.7922, 0.3936], ["O", 0.5672, 0.0569, 0.2759], ["O", 0.6714, 0.2886, 0.5265], ["La", 0.8199, 0.7666, 0.5916], ["Sr", 0.1767, 0.2914, 0.8675], ["O", 0.7005, 0.3335, 0.7088], ["O", 0.0108, 0.2983, 0.8068], ["O", 0.463, 0.8509, 0.7342], ["La", 0.4623, 0.4114, 0.6058], ["O", 0.2254, 0.3766, 0.2276], ["O", 0.9439, 0.2645, 0.5761], ["O", 0.5651, 0.9787, 0.3961], ["Sr", 0.3892, 0.0082, 0.2165], ["O", 0.842, 0.2937, 0.3523], ["O", 0.0319, 0.1432, 0.3092], ["O", 0.8459, 0.8404, 0.5099], ["La", 0.8449, 0.0843, 0.643], ["O", 0.7886, 0.694, 0.8893], ["O", 0.2133, 0.5776, 0.5502], ["O", 0.2105, 0.9495, 0.279], ["Sr", 0.967, 0.7837, 0.8186], ["La", 0.358, 0.6375, 0.2473], ["Sr", 0.6999, 0.5239, 0.5021], ["La", 0.3405, 0.8312, 0.4627], ["Sr", 0.6889, 0.8863, 0.4593], ["Sr", 0.0162, 0.8307, 0.4572], ["O", 0.9048, 0.7862, 0.2277], ["O", 0.8714, 0.4353, 0.2271], ["O", 0.1881, 0.7946, 0.8288], ["O", 0.9121, 0.5604, 0.7781], ["Sr", 0.9862, 0.3092, 0.2622], ["O", 0.2643, 0.2716, 0.7843], ["O", 0.5744, 0.5842, 0.7774], ["O", 0.4426, 0.1965, 0.3458], ["O", 0.0841, 0.074, 0.4369], ["Sr", 0.6705, 0.5828, 0.2432], ["La", 0.6532, 0.5862, 0.3786], ["La", 0.0353, 0.6559, 0.2409], ["O", 0.6483, 0.1081, 0.6248], ["O", 0.8186, 0.382, 0.8684], ["O", 0.111, 0.4729, 0.4254], ["O", 0.5647, 0.3856, 0.433], ["Sr", 0.7634, 0.1461, 0.8277], ["Sr", 0.9364, 0.3697, 0.7272], ["O", 0.4316, 0.1918, 0.6249], ["O", 0.5067, 0.882, 0.5226], ["O", 0.0109, 0.778, 0.6484], ["La", 0.1218, 0.7179, 0.5853], ["Sr", 0.4784, 0.7627, 0.6063], ["O", 0.2876, 0.3002, 0.5275], ["La", 0.6629, 0.8266, 0.7383], ["O", 0.5548, 0.608, 0.5545], ["O", 0.5411, 0.1242, 0.8026], ["Sr", 0.0133, 0.1135, 0.5221], ["Sr", 0.4272, 0.8617, 0.8214], ["La", 0.1475, 0.4138, 0.6175], ["O", 0.2627, 0.3283, 0.3806], ["Sr", 0.6724, 0.3005, 0.2916], ["La", 0.3065, 0.2676, 0.3023], ["O", 0.2089, 0.8736, 0.5173], ["O", 0.9815, 0.0118, 0.6033], ["O", 0.1739, 0.5596, 0.7526], ["O", 0.4589, 0.3536, 0.8714], ["La", 0.4739, 0.0667, 0.5601], ["Sr", 0.6543, 0.3868, 0.7983], ["O", 0.28, 0.0162, 0.7292], ["O", 0.4199, 0.7758, 0.3163], ["Sr", 0.8225, 0.6203, 0.7035], ["Sr", 0.2057, 0.7675, 0.7126], ["La", 0.6551, 0.9339, 0.3226], ["Sr", 0.1819, 0.0301, 0.6499], ["Sr", 0.8567, 0.9474, 0.8983], ["O", 0.6945, 0.5221, 0.6246], ["Sr", 0.9647, 0.4123, 0.5021], ["La", 0.7767, 0.3668, 0.6098], ["O", 0.6218, 0.7828, 0.2386], ["La", 0.3207, 0.4741, 0.745], ["Sr", 0.9809, 0.9019, 0.3144], ["Sr", 0.3049, 0.0865, 0.8146], ["O", 0.6993, 0.8379, 0.6497], ["O", 0.2608, 0.7501, 0.2059], ["O", 0.376, 0.5254, 0.6576], ["O", 0.7771, 0.8419, 0.3681], ["O", 0.0553, 0.0337, 0.8464], ["O", 0.3322, 0.8817, 0.6285], ["O", 0.0806, 0.2569, 0.6879], ["La", 0.012, 0.2189, 0.3928], ["La", 0.6585, 0.2074, 0.4323], ["La", 0.9871, 0.5514, 0.3711], ["O", 0.4288, 0.0723, 0.4602], ["O", 0.6525, 0.8657, 0.8432], ["O", 0.3164, 0.5612, 0.8474], ["La", 0.0269, 0.1106, 0.7606], ["O", 0.8903, 0.8607, 0.7479], ["La", 0.0826, 0.5469, 0.8307], ["O", 0.4786, 0.5192, 0.3039], ["O", 0.4856, 0.2891, 0.2308], ["O", 0.8263, 0.5942, 0.3123], ["La", 0.3591, 0.9565, 0.3419], ["O", 0.7948, 0.0794, 0.7366], ["H", 0.4554, 0.3104, 0.1996], ["H", 0.6751, 0.848, 0.2122], ["H", 0.929, 0.8585, 0.2031], ["H", 0.2292, 0.3374, 0.1957], ["H", 0.8006, 0.6261, 0.9083], ["H", 0.9044, 0.2647, 0.9117], ["H", 0.4891, 0.3289, 0.902], ["H", 0.7802, 0.3786, 0.9014]]}, "definitions": "The barrier for holes is the channel's valence edge less the insulator's, and that for electrons is the insulator's conduction edge less the channel's. By our own rule, the glass's valence edge passes over one filled level for every 20 anions, which in oxides usually puts it 0.2 to 0.7 eV under the highest, and with nitrogen can put it further. Its conduction edge passes over up to as many empty levels that are spread over fewer than ten atoms.", "notes_on_the_results": {"why_null": "Most of this design's stacks have no gap, so charge can cross their interfaces and pin the line-up. The mean barriers are left null, as are those of each stack with no gap."}, "run_times": ["r²SCAN and HSE06 on the channel in our DFT code, 2 runs (3 to 12 atoms): 8 to 30 s each on 16 vCPUs (AMD EPYC, Intel Xeon).", "melt, quench and vibrations of the glass with PET-MAD, 6 runs (99 atoms): 923 to 1,396 s each on 4 vCPUs (AMD EPYC, Intel Xeon).", "r²SCAN relaxation of the glass in our DFT code, 6 runs (99 atoms): 155 to 805 s each on 16 vCPUs (AMD EPYC, Intel Xeon).", "levels of the glass in our DFT code, once with HSE06 and twice with dielectric-dependent PBE0, 6 runs (99 atoms): 366 to 593 s each on 16 vCPUs (AMD EPYC).", "melt and quench of the film with PET-MAD, 16 runs (120 atoms): 720 to 1,402 s each on 4 vCPUs (AMD EPYC, Intel Xeon).", "relaxation of the sheet on the film with PET-MAD and D3, 16 runs (156 atoms): 242 to 757 s each on 4 vCPUs (AMD EPYC, Intel Xeon).", "r²SCAN+rVV10 relaxation of the stack in our DFT code, 16 runs (156 atoms): 91 to 302 s each on 16 vCPUs (AMD EPYC)."]}